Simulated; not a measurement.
{"formula": "Ca6IrSb2", "space_group": "P-62m", "property": "Mössbauer parameters", "of": {"nucleus": "121Sb"}, "method": {"name": "r²SCAN+rVV10", "program": "dft", "known_error": "These runs use the DFT code's usual PAW data, as the ground state did."}, "notes": ["The parameters are for atoms at rest. Velocities are for the γ ray of 37.13 keV. The coupling is eQVzz, for the ground level's tabulated quadrupole moment Q of −543 mb (Stone, IAEA, INDC(NDS)-0833, 2021).", "The hyperfine field rests on the calculated magnetic order, leaves out its orbital and dipolar parts, and isn't given as a value. At Sb in Pd₂MnSb it was 15% too large (Phys. Rev. C 13, OSTI 7362589).", "Spin–orbit coupling is left out, which can move the gradients at and beside Ir and Sb. In our tests it moved some heavy elements' by next to nothing, and Bi's in Bi₂Se₃ by over half.", "The gradients are those of the magnetic state, whose order, uneven filling of the orbitals or slight distortion can give a site a gradient or an asymmetry that the structure's symmetry forbids.", "The remaining notes are on the crystal's structure and ground state.", "r²SCAN+rVV10 can give a metal moments that are too large, or that the real one lacks, and can choose the wrong order."], "caution": "Some of these results are doubtful; see the notes after them.", "structure": {"cell": {"a": 8.153, "c": 4.5}, "sites": [["Ca", "3f", 0.3981, 0, 0], ["Ca", "3g", 0.7601, 0, 0.5], ["Ir", "1a", 0, 0, 0], ["Sb", "2d", "1/3", "2/3", 0.5]], "relaxed_in": "r²SCAN+rVV10", "starting_structure": "a calculated one from the Alexandria database"}, "values": {"sites": {"Sb": {"isomer_shift_mm_per_s": 1.49, "quadrupole_coupling_mm_per_s": -0.12, "Vzz_1e21_V_per_m2": 0.26, "asymmetry": 0, "Vzz_axis": "along c", "contact_hyperfine_field_T": null}}}, "ground_state": {"method": "r²SCAN+rVV10", "program": "dft", "energy_above_hull_meV_per_atom": 31, "magnetic_order": "antiferromagnetic"}, "notes_on_the_results": {"notes": ["At Sb, a coarser mesh of k-points changes the quadrupole coupling by 0.03 mm/s.", "At Sb the calculation gives a contact hyperfine field of zero.", "By Löwdin's projections in the DFT code, Sb's valence shell holds 1.57 s and 4.28 p electrons, of which the p orbital along the axis of Vzz holds 1.43 electrons, and the two across it 1.42 each on average. These counts move charge from anions to cations, so they compare only between sites with like neighbours, and to about 0.03 electron. In our tests an imbalance of under 0.2 electron followed the gradient poorly. In a few test crystals an s electron was worth about −19 mm/s of shift, and a p electron +1.", "The isomer shift is against InSb, from the density at the nucleus by a straight line that is fitted to the measured shifts of 16 sites. How well it ranks similar crystals hasn't been tested."]}, "run_times": {"this_property": ["r²SCAN+rVV10 single point with electric field gradients (18 atoms, 448 k-points, spin-polarised): 1.9 min on 16 vCPUs (Intel Xeon).", "r²SCAN+rVV10 single point with electric field gradients on a coarser k-mesh as a check (18 atoms, 6×6×6 k-mesh, spin-polarised): 2.0 min on 4 vCPUs (Intel Xeon).", "r²SCAN+rVV10 single point, 2 runs (18 atoms, 6×6×6 k-mesh, spin-polarised): 2.7 to 3.0 min each on 16 vCPUs (AMD EPYC).", "Together these used 2.2 vCPU-hours."]}}